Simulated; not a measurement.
{"formula": "La2NiSnN", "space_group": "P2_1/m", "property": "optical response and colour of a metal", "method": {"name": "r²SCAN", "program": "dft", "known_error": "In our tests on 21 metals, its reflectance near 633 nm missed the measured one by 4 percentage points in the median, but by 19 to 28 in copper, TiN and AuAl₂, and in an earlier test by 38 in VN."}, "notes": ["The spectrum is that of independent particles, without local fields or spin–orbit coupling. The free electrons' damping isn't calculated, but taken as 0.1 eV. The transitions between bands are smeared by 0.1 eV, and their lifetimes, which would smooth peaks and dips, are left out.", "A reflectance is a flat surface's at normal incidence, and the colour is that of its mirror reflection in daylight. They and ε are means over polarisations. The film is free-standing and has that mean ε, and the sunlight is AM1.5G. The sphere is far smaller than the wavelength, and a value for a range is a mean over photon energy.", "r²SCAN misplaces the f levels of La, so the transitions from or to them are unreliable.", "The lowest plasmon is taken as the first energy at which ε₁ rises through zero with an ε₂ under 2, or under 5 if that zero is sharp. The strongest peak of energy loss can lie far higher. Over 8 eV ε₁ often grazes zero, so the plasmon can be many eV wide, and another zero could have counted. Its energy hasn't been tested against measurement."], "structure": {"cell": {"a": 6.917, "b": 3.899, "c": 8.976, "beta": 108.83}, "sites": [["La", "2e", 0.2095, 0.25, 0.368], ["La", "2e", 0.2139, 0.25, 0.9727], ["Ni", "2e", 0.5631, 0.25, 0.7662], ["Sn", "2e", 0.6913, 0.25, 0.3072], ["N", "2e", 0.8507, 0.25, 0.8419]], "relaxed_in": "r²SCAN", "starting_structure": "a calculated one from the Alexandria database"}, "values": {"unscreened_plasma_energy_of_free_electrons_eV": 2.02, "least_unscreened_plasma_energy_over_polarisations_eV": 0.88, "polarisation_of_plasmon_and_onset": "in the direction in which the crystal conducts best", "lowest_plasmon_eV": 12.64, "interband_onset_eV": null, "reflectance_percent": {"450 nm": 37, "550 nm": 38, "633 nm": 42, "650 nm": 43}, "permittivity_at_633_nm": {"ε1": 4.2, "ε2": 13}, "interband_ε2": {"0.5 eV": 23, "0.75 eV": 36, "1 eV": 20, "1.25 eV": 12, "1.5 eV": 10, "2 eV": 12, "3 eV": 9.9, "5 eV": 8.6}, "colour_CIELAB": {"L*": 69, "a*": 3, "b*": 2, "C*": 3}, "sunlight_absorbed_by_an_opaque_piece_percent": 56, "daylight_through_a_10_nm_film_percent": 39, "width_of_hyperbolic_range_eV": 0.0, "absorption_of_a_small_sphere_in_water_um2_per_um3": {"400 to 700 nm": 17, "700 to 1350 nm": 7.4}, "mean_interband_ε2_from_800_to_2500_nm": 21}, "ground_state": {"method": "r²SCAN", "program": "dft", "energy_above_hull_meV_per_atom": 32, "magnetic_order": "none"}, "notes_on_the_results": {"notes": ["The free electrons' plasma energy is 2.02 eV (3.1 along b, 1.4 nearly perpendicular to the bc plane and 0.9 at 8° from c). The plasmon is given for light polarised in the direction in which the crystal conducts best. That polarisation's ε₁ first rises through zero at 0.42 eV, but with an ε₂ of 37 that is too damped to count as a plasmon. The lowest zero that is sharp, or has little loss, is the plasmon at 12.64 eV.", "Up to 8 eV, the mean ε₂ of the transitions between bands has local peaks of 38 at 0.7 eV, 14 at 1.8 eV and 8.8 at 4.9 eV. For light polarised in the direction in which the crystal conducts best, the ε₂ of the transitions between bands is already over 1 at 0.3 eV, the lowest energy that is looked at, so no onset is given. A clear window, in which it stays under 1 just above the plasmon, is looked for only where the plasmon lies under 5 eV.", "At 633 nm, by axis, ε is 0.10 + 14i along b, 5.3 + 12i at 6° from a and 7.1 + 12i nearly perpendicular to the ab plane. Depending on the polarisation, the reflectance runs from 37 to 48%, a contrast of 11 points.", "Between 0.5 and 5 eV, a small sphere of it in water absorbs with its most prominent peak at 1.25 eV, where its cross-section for each volume is 9.6 μm² per μm³ and ε is −2.9 + 8.4i for the polarisation that absorbs most. By 5 eV that cross-section has risen further, to 46. The sphere's plasmon needs ε₁ near −3.5 and a small ε₂.", "From 5.11 eV to 5.84 eV, ε₁ is negative for one polarisation and positive for another, and that is the widest of several such stretches. But to count as hyperbolic it has to be larger in size than ε₂ in both, and no such range is 0.05 eV wide. Within that stretch it comes nearest at 5.52 eV, where ε is −1.2 + 7.5i perpendicular to the bc plane and 1.1 + 6.9i along b."]}, "run_times": {"this_property": ["r²SCAN single point with independent-particle optics (10 atoms, 280 k-points, 140-point k-mesh for the optics, 183 bands, k·p interpolation between the k-points): 52 s on 16 vCPUs (AMD EPYC)."]}}